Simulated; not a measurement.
{"formula": "Pb3O4", "space_group": "P4_2/mbc", "property": "relaxed structure and formation energy", "method": {"name": "r²SCAN", "program": "dft", "known_error": "On oxides and halides in our tests, it missed measured formation enthalpies by 0.07 eV per atom and volumes by 1% on average. Its competing phases and elements may have used one too. Put on one zero, their energies agreed within 0.13 meV per atom in nine of ten, but about one magnetic run in fifty ended in another state."}, "notes": ["A learned potential took the relaxation's first steps, and DFT finished it. No distortion of lower symmetry was looked for, except any that an order of spins or orbitals brings, so the crystal may be unstable against one.", "The values with spin–orbit coupling rest on a further run, with no atom moved. All the others leave it out. In our tests on four compounds of Pb, formation energies lay 0.12 eV per atom below measured enthalpies on average without the coupling, and 0.03 below with it.", "The hull is built from a list of measured and predicted phases of these elements, in the same method. Most of those were relaxed by a learned potential and then loosely by DFT, which in a few left the potential's cell as it was.", "Without spin–orbit coupling, which lowers free atoms of Tl, Pb, Bi and Po, the cohesive energy is too high.", "A label such as Pb1 counts that element's sites, in the structure's order.", "The formation energy is relative to fcc Pb and O₂ molecules.", "The gap in r²SCAN is typically 20 to 30% too narrow, by our tests."], "values": {"formation_energy_eV_per_atom": -1.166, "energy_above_hull_meV_per_atom": 0, "cohesive_energy_eV_per_atom": 4.0, "band_gap_eV": 1.52, "gap_is_direct": false, "least_direct_gap_eV": 1.6, "density_g_per_cm3": 8.67, "volume_Å3_per_atom": 18.76, "magnetic_order": "none", "formation_energy_with_spin_orbit_eV_per_atom": -1.059, "band_gap_with_spin_orbit_eV": 1.48, "least_direct_gap_with_spin_orbit_eV": 1.54, "dimensions_of_bonding": 3, "is_polar": false, "nearest_neighbours_Å": {"Pb–O": 2.15}, "neighbours": {"Pb1": "6 O (2 at 2.15 and 4 at 2.21 Å) [PbO₆ octahedron, angles 83 to 99°]", "Pb2": "4 O (2 at 2.23, 1 at 2.33 and 1 at 2.79 Å) [PbO₄, all to one side, with angles of 70, 88, 96 and 146°]", "O1": "3 Pb (1 at 2.15 and 2 at 2.23 Å)", "O2": "4 Pb (2 at 2.21, 1 at 2.33 and 1 at 2.79 Å)"}, "shortest_distances_of_other_pairs_Å": {"Pb–Pb": 3.32}, "lowest_mixture_of_other_formulas": [{"formula": "Pb2O3", "space_group": "P2_1/c", "share_of_atoms": 0.714, "formation_energy_eV_per_atom": -1.097, "structure_is_from": "the Materials Project"}, {"formula": "PbO", "space_group": "P4/nmm", "share_of_atoms": 0.286, "formation_energy_eV_per_atom": -1.248, "structure_is_from": "the Materials Project"}], "energy_above_that_mixture_meV_per_atom": -26}, "measured": ["Measured at 293 K: a = 8.811 Å and c = 6.563 Å (Gavarri and Weigel, Journal of Solid State Chemistry, 1975; COD 9012124). The relaxed volume is 3.1% larger. In the measured cell, the relaxed fractional coordinates put every atom within 0.05 Å of its measured place.", "The measured enthalpy of formation is −1.064 eV per atom, at room temperature, taken here to be of the form with space group P4_2/mbc (quoted by Friedrich et al., arXiv:1811.08952, 2018).", "The measured optical gap is 2.14 eV, at an unstated temperature, by diffuse reflectance, on a film, taken here to be of the form with space group P4_2/mbc (Panetta et al., Materials, 2018).", "The measured heat capacity is 20.99 J/(K·mol of atoms), at 298 K (quoted by the CRC Handbook of Chemistry and Physics, 2000).", "The measured standard entropy is 30.19 J/(K·mol of atoms), at 298 K (quoted by the CRC Handbook of Chemistry and Physics, 2000).", "The measured linear thermal expansion is 19.3 × 10⁻⁶/K, along c, from 298 to 763 K, by x-ray diffraction (Sorrell, Journal of the American Ceramic Society, 1971). Expansion usually quickens as a crystal warms, so a value that takes in higher temperatures tends to lie above the one at 300 K.", "The measured linear thermal expansion is 14.6 × 10⁻⁶/K, in the basal plane, from 298 to 763 K, by x-ray diffraction (Sorrell, Journal of the American Ceramic Society, 1971). Expansion usually quickens as a crystal warms, so a value that takes in higher temperatures tends to lie above the one at 300 K.", "The measured highest Raman-active phonon that isn't an LO mode is 548 cm⁻¹, at room temperature, by Raman spectroscopy (Li et al., Materials, 2024).", "A measured enthalpy of formation is usually for about 298 K, and from the elements in their standard states. It includes zero-point motion and the heat that the compound and its elements take up from 0 K, which a calculated formation energy leaves out.", "Measured: band gap 2.14 eV (red lead).", "Measured: band gap 2.1 eV (powder, optical).", "Measured: band gap 2.1 eV (n-type).", "Measured: cohesive energy 3.3927 eV per atom (tetragonal, 0 K).", "Measured: density 9 g/cm³.", "Measured: density 9.1 g/cm³ (minium, given as specific gravity).", "Measured: formation enthalpy -171.7 kcal/mol, or -1.064 eV/atom (red lead, 298 K).", "Measured: formation enthalpy -718.6 kJ/mol (298 K, Kubaschewski thermochemical tables).", "Measured: formation enthalpy -734.7 kJ/mol (tetragonal, 298 K).", "Measured: volume 18.20 Å³/atom (293 K, diffraction)."], "structure": {"cell": {"a": 8.902, "c": 6.631}, "sites": [["Pb", "4d", 0, 0.5, 0.25], ["Pb", "8h", 0.1453, 0.1641, 0], ["O", "8g", 0.3289, 0.8289, 0.25], ["O", "8h", 0.0945, 0.6342, 0]], "relaxed_in": "r²SCAN", "before_relaxation": {"source": "a measured one from the Crystallography Open Database", "space_group": "P4_2/mbc", "cell": {"a": 8.811, "c": 6.563}, "sites": [["Pb", "4d", 0, 0.5, 0.25], ["Pb", "8h", 0.14, 0.163, 0], ["O", "8g", 0.329, 0.829, 0.25], ["O", "8h", 0.096, 0.637, 0]]}}, "notes_on_the_results": {"notes": ["Through its 6 O, Pb1 shares edges with 6 Pb, and corners with 4 Pb (Pb–O–Pb 116°). Through its 4 O, Pb2 shares edges with 2 Pb, and corners with 6 Pb (Pb–O–Pb 116 to 134°).", "Another structure of this formula, a measured one (COD 9013444) in space group Pbam, is level with the crystal, and has nearly the same volume.", "The relaxed crystal is itself among the listed phases, one from the Materials Project, and the Materials Project or the COD lists a sample in its space group.", "No moments survive from a start with parallel spins.", "The band gap is indirect, from M to Γ. The least direct gap lies at Γ."]}, "run_times": {"relaxation_and_ground_state": ["r²SCAN single point, 3 runs (28 atoms): from 10 s (3×3×3 k-mesh) to 48 s (16 k-points, spin-polarised) on 4 vCPUs, summing to 74 s.", "r²SCAN relaxation (28 atoms, 16 k-points, 5 steps): 46 s on 4 vCPUs (Intel Xeon Platinum 8375C).", "r²SCAN single point with band energies (28 atoms, 16 k-points, bands at 59 k-points): 19 s on 16 vCPUs (Intel Xeon).", "r²SCAN single point with band energies (28 atoms, 16 k-points, bands at 22 k-points): 24 s on 4 vCPUs (Intel Xeon Platinum 8488C).", "r²SCAN+SOC single point with band energies (28 atoms, 3×3×3 k-mesh, bands at 12 k-points): 4 s on one H100 GPU.", "r²SCAN+SOC single point with band energies (28 atoms, 3×3×3 k-mesh, bands at 12 k-points): 35 s on 16 vCPUs (Intel Xeon).", "Together these used 24 vCPU-minutes and 4 s of an H100."]}}